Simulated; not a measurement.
{"formula": "AgCu2SbS4", "space_group": "I-42m", "property": "lattice thermal conductivity", "of": {"temperature_K": 300}, "method": {"name": "the phonons' Boltzmann equation with three-phonon, four-phonon and isotope scattering but none by electrons, and wave-like tunnelling between branches, on forces from r²SCAN", "program": "The DFT code, phono3py 4.13 and FourPhonon 1.3, with our own scripts for the force constants", "known_error": "In our test of r²SCAN near 300 K on 44 crystals that are bonded in three dimensions, it lay typically 13% above single crystals' measured values and 50% above polycrystals', and one in ten was off by a factor of 2. None of those was a metal or a magnet, or held hydrogen."}, "notes": ["Ag and Cu are ordered here on sites with like surroundings, over which a real sample may mix them at random. The conductivity is the ordered model's. Scattering by disorder is left out, so the disordered alloy's may be several times lower, above all where it mixes unlike masses.", "The conductivity is a mean over directions, for the perfect lattice as it is at 0 K, whether or not that survives to this temperature.", "The force constants were fitted to the forces in 140 randomly displaced supercells, without the long-range forces of Born charges, which need a gap.", "In r²SCAN the crystal has no gap, or one of under 0.1 eV. Heat that electrons carry, which is most of a good metal's, is left out, and so is their scattering of phonons. In our test, InAs, InSb and black phosphorus, whose calculated gaps are under 0.1 eV, came within 13% of their measured conductivities. Cu, TiC and θ-TaN came within 15% of the lattice's part in published calculations that have that scattering, but W was 4 times as high. Al was about 2 to 3.5 times as high as published even without it. TiN, HfN, TaC and NbC, which were checked for their high values, were 4 to 9 times as high as published lattice parts.", "The strongest bonds set the cubic forces' share, which says little of a loosely held atom.", "The carriers' medians are weighted by the heat that each mode carries, and that of the free path needn't be the product of the other two. These medians follow whichever modes still carry the heat, so more scattering can raise them.", "Branches are counted from the lowest at each wavevector.", "The phonons' mesh has 1,210 wavevectors, and a listed mode's share of the heat is that of all its equivalent wavevectors together. The modes nearest Γ also stand for the longer waves that the mesh misses, so their shares, and those of the lowest frequencies, depend on the mesh. The four-phonon rates are sampled at random, so the lifetime and share of a mode that is scattered mostly that way can be far off.", "Tunnelling between branches is in the conductivity, and is left out of the shares of the heat and of the medians.", "The grains' walls are taken to scatter every phonon. The values by axis within one grain have the bulk crystal's tunnelling.", "The heat capacity and the diffusivity too are the vibrations' alone.", "The supercells' electrons are smeared by 0.2 eV, which weakens any anomaly that comes from the Fermi surface.", "Wavevectors q are in the reciprocal axes of the conventional cell.", "The values leave out spin–orbit coupling.", "The remaining notes are on the crystal's structure and ground state.", "r²SCAN puts Cu's and Ag's filled d levels too high, so such a compound's gap is typically 0.6 to 1.1 eV too narrow, and can close."], "values": {"conductivity_W_per_m_K": 1.6, "conductivity_by_axis_W_per_m_K": {"a": 1.7, "b": 1.7, "c": 1.3}, "isotopically_pure_conductivity_W_per_m_K": 1.6, "conductivity_in_100_nm_grains_W_per_m_K": 1.1, "conductivity_by_axis_within_one_100_nm_grain_W_per_m_K": {"a": 1.2, "b": 1.2, "c": 0.87}, "frequency_below_which_heat_is_carried_in_100_nm_grains_cm-1": {"50%": 41, "90%": 103}, "percent_of_heat_by_the_lowest_three_branches_in_100_nm_grains": 55, "lattice_thermal_diffusivity_mm2_per_s": 0.85, "isochoric_heat_capacity_MJ_per_m3_K": 1.84, "heat_carriers": {"median_free_path_nm": 24, "median_speed_km_per_s": 1.8, "median_lifetime_ps": 13, "percent_of_heat_capacity_that_carries_half_the_heat": 0.59}, "frequency_below_which_heat_is_carried_cm-1": {"50%": 29, "90%": 91}, "percent_of_heat_by_frequency_cm-1": {"0 to 20": 28, "20 to 40": 36, "40 to 60": 14, "60 to 80": 10, "80 to 100": 5, "100 to 120": 3, "over 120": 4}, "percent_of_heat_by_branch": {"1": 28, "2": 25, "3": 15, "4": 6, "5": 7, "6": 2, "7 to 24": 16}, "modes_that_carry_the_most_heat": [{"branch": 2, "at": "q = (1/11, 0, 0)", "equivalent_wavevectors": 4, "frequency_cm-1": 14, "speed_km_per_s": 2.5, "lifetime_ps": 130, "percent_of_heat": 8.2}, {"branch": 3, "at": "q = (0, 0, 1/5)", "equivalent_wavevectors": 2, "frequency_cm-1": 26, "speed_km_per_s": 4.1, "lifetime_ps": 55, "percent_of_heat": 5.5}, {"branch": 3, "at": "q = (1/11, 0, 0)", "equivalent_wavevectors": 4, "frequency_cm-1": 23, "speed_km_per_s": 4.1, "lifetime_ps": 30, "percent_of_heat": 5.0}, {"branch": 1, "at": "q = (1/11, 0, 1/5)", "equivalent_wavevectors": 8, "frequency_cm-1": 14, "speed_km_per_s": 1.6, "lifetime_ps": 96, "percent_of_heat": 4.9}, {"branch": 1, "at": "q = (1/11, 0, 0)", "equivalent_wavevectors": 4, "frequency_cm-1": 13, "speed_km_per_s": 2.2, "lifetime_ps": 55, "percent_of_heat": 2.6}, {"branch": 1, "at": "q = (1/11, 1/11, 1/5)", "equivalent_wavevectors": 8, "frequency_cm-1": 19, "speed_km_per_s": 1.7, "lifetime_ps": 50, "percent_of_heat": 2.4}, {"branch": 2, "at": "q = (1/11, 0, 1/5)", "equivalent_wavevectors": 8, "frequency_cm-1": 20, "speed_km_per_s": 2.2, "lifetime_ps": 24, "percent_of_heat": 2.2}, {"branch": 1, "at": "q = (1/11, 1/11, 0)", "equivalent_wavevectors": 4, "frequency_cm-1": 13, "speed_km_per_s": 1.6, "lifetime_ps": 100, "percent_of_heat": 2.2}], "heat_capacity_weighted_anharmonic_linewidth_percent_of_frequency": 3.3, "cubic_forces_at_classical_thermal_displacements_percent_of_harmonic": 26, "four_phonon_percent_of_heat_carrying_phonons_scattering": 30, "tunnelling_percent_of_conductivity": 9}, "structure": {"cell": {"a": 5.579, "c": 10.71}, "sites": [["Ag", "2a", 0, 0, 0], ["Cu", "4d", 0, 0.5, 0.25], ["Sb", "2b", 0, 0, 0.5], ["S", "8i", 0.2402, 0.2402, 0.3603]], "relaxed_in": "r²SCAN", "starting_structure": "a calculated one from the Alexandria database"}, "ground_state": {"method": "r²SCAN", "program": "dft", "energy_above_hull_meV_per_atom": 18, "magnetic_order": "none"}, "notes_on_the_results": {"notes": ["The conductivity would be 48% higher without four-phonon scattering, and 1% lower in the relaxation-time approximation.", "Our own correction for the longest sound waves, which phono3py's mesh samples poorly, gives 14% of the conductivity.", "Tunnelling isn't calculated again for the mean values without four-phonon scattering, with one isotope of each element and in grains, but is held at 0.14 W/(m K).", "By the fitted force constants, the lowest optical mode at Γ is 42 cm⁻¹, moving the atoms mostly perpendicular to c, with 52% of its kinetic energy on Ag, 33% on Cu and 15% on S; and the lowest mode of the waves that double the cell, at the zone-boundary point q = (0, 0, 1), is 40 cm⁻¹, moving the atoms mostly perpendicular to c, with 71% of its kinetic energy on Ag, 14% on S and 12% on Cu.", "A separate calculation of its harmonic spectrum, by frozen waves, found no imaginary mode at its own wavevectors."]}, "run_times": {"this_property": ["Drawing of randomly displaced supercells: 1 s on 4 vCPUs (AMD EPYC).", "r²SCAN single point, 144 runs: from 12 s (24 atoms, 32 k-points) to 61 s (40 atoms, 72 k-points) on 16 vCPUs, summing to 54 min.", "phono3py and FourPhonon, phonon Boltzmann transport with three-phonon scattering and randomly sampled four-phonon processes, after a fit of force constants to given forces (8 atoms, 1,210 three-phonon q-points): 2.7 min on 16 vCPUs (AMD EPYC).", "Together these used 15 vCPU-hours."]}}